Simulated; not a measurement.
{"formula": "Ba3Al2Ge3", "space_group": "Cmcm", "property": "band gap", "method": {"name": "HSE06, without phonons or spin–orbit coupling", "program": "dft", "known_error": "In our tests HSE06 closed several narrow gaps, of up to 0.3 eV, and an optical one of 0.75 eV. A zero can also be false where the real crystal has a lower symmetry."}, "structure": {"cell": {"a": 4.617, "b": 13.083, "c": 15.368}, "sites": [["Ba", "4c", 0, 0.1463, 0.25], ["Ba", "8f", 0, 0.4281, 0.1038], ["Al", "8f", 0, 0.265, 0.5944], ["Ge", "4c", 0, 0.8321, 0.25], ["Ge", "8f", 0, 0.154, 0.0451]], "relaxed_in": "r²SCAN", "starting_structure": "a calculated one from the Alexandria database"}, "values": {"band_gap_eV": 0.0}, "ground_state": {"method": "r²SCAN", "program": "dft", "energy_above_hull_meV_per_atom": 22, "band_gap_eV": 0.0, "magnetic_order": "none"}, "notes_on_the_results": {"notes": ["The valence and conduction bands overlap, by at least 0.37 eV."]}, "run_times": {"this_property": ["HSE06 single point with band energies (16 atoms, 48 k-points, bands at 7 k-points): 37 s on 32 vCPUs (AMD EPYC)."]}}